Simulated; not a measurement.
{"formula": "LiInRh4O8", "space_group": "F-43m", "property": "Seebeck coefficient against doping and temperature", "of": {"carriers": "holes"}, "method": {"name": "Boltzmann equation at a constant relaxation time, on r²SCAN's bands with spin–orbit coupling", "program": "The DFT code and BoltzTraP2 26.3.1", "known_error": "In our tests on 18 doped crystals with gaps under 1 eV in r²SCAN, it missed 76 measured coefficients by 24 μV/K in the median, and nine in ten by under 100."}, "notes": ["BoltzTraP2 interpolated the bands from 56 k-points that symmetry leaves distinct, and misses further points near the edges by about 1 meV.", "Each mass is that of one parabolic band with as many holes and the same conductivity or Seebeck coefficient. Those are of the holes alone, and count the undoped crystal's own among them.", "While one sign of carrier conducts, the coefficient depends on how the relaxation time changes with energy, and not on its length. The second set of values has scattering in proportion to the density of states, which in doped crystals missed measurements by more, nearly always falling short, and sometimes had the wrong sign.", "Doping only moves the Fermi level in the static crystal's bands, which is crude at 10²¹ per cm³. Phonon drag and polarons are left out, and whether the crystal can be so doped or so heated isn't calculated.", "The remaining notes are on the crystal's structure and ground state.", "The gap of an oxide of Zn, Cd, In or tetravalent Sn in r²SCAN is often half the real one."], "caution": "Some of these results are doubtful; see the notes after them.", "values": {"net_doping_per_cm3": [1e+18, 1e+19, 1e+20, 1e+21], "seebeck_coefficient_microvolt_per_K": {"300 K": [773, 575, 377, 189], "600 K": [794, 660, 463, 267], "900 K": [-464, 126, 487, 300]}, "seebeck_coefficient_with_scattering_by_density_of_states_microvolt_per_K": {"300 K": [702, 504, 307, 121], "600 K": [-85, 589, 408, 215], "900 K": [-536, -582, 255, 267]}, "conductivity_over_relaxation_time_1e18_per_ohm_m_s": {"300 K": [0.0072, 0.072, 0.71, 6.4], "600 K": [0.0044, 0.043, 0.43, 4.0], "900 K": [0.089, 0.054, 0.31, 3.0]}, "undoped_seebeck_coefficient_microvolt_per_K": {"600 K": -685, "900 K": -490}, "undoped_seebeck_coefficient_with_scattering_by_density_of_states_microvolt_per_K": {"600 K": -786, "900 K": -520}, "undoped_conductivity_over_relaxation_time_1e18_per_ohm_m_s": {"600 K": 0.0029, "900 K": 0.11}, "undoped_carriers_of_each_sign_per_cm3": {"600 K": 5.6e+16, "900 K": 2.3e+18}, "fermi_level_below_the_valence_band_top_eV": {"300 K": [-0.17, -0.11, -0.05, 0.02], "600 K": [-0.41, -0.29, -0.17, -0.05], "900 K": [-0.59, -0.49, -0.31, -0.13]}, "conductivity_mass_in_electron_masses": {"300 K": [3.9, 3.9, 4.0, 4.4], "600 K": [6.6, 6.6, 6.6, 7.0], "900 K": [9.1, 9.1, 9.2, 9.5]}, "seebeck_mass_in_electron_masses": {"300 K": [8.7, 8.7, 8.7, 8.7], "600 K": [8.5, 8.5, 8.5, 8.4], "900 K": [7.4, 7.4, 7.4, 7.3]}, "highest_power_factor_over_relaxation_time_1e10_W_per_m_K2_s": {"300 K": 23, "600 K": 29, "900 K": 27}, "doping_at_that_power_factor_per_cm3": {"300 K": 1e+21, "600 K": 1e+21, "900 K": 1e+21}, "seebeck_coefficient_at_that_power_factor_microvolt_per_K": {"300 K": 189, "600 K": 267, "900 K": 300}, "gap_of_these_bands_eV": 0.94}, "structure": {"cell": {"a": 8.648}, "sites": [["Li", "4a", 0, 0, 0], ["In", "4c", 0.25, 0.25, 0.25], ["Rh", "16e", 0.6272, 0.6272, 0.6272], ["O", "16e", 0.3885, 0.3885, 0.3885], ["O", "16e", 0.8615, 0.8615, 0.8615]], "relaxed_in": "r²SCAN", "starting_structure": "a calculated one from the Materials Cloud three-dimensional crystals database, as copied in the data set Massive Atomic Diversity"}, "ground_state": {"method": "r²SCAN", "program": "dft", "energy_above_hull_meV_per_atom": 5, "magnetic_order": "none"}, "notes_on_the_results": {"notes": ["The undoped crystal's own electrons and holes change the coefficient by 10 μV/K or more up to 10¹⁸ per cm³ at 600 K and up to 10²⁰ at 900 K, and the second set's often at heavier doping and lower temperature too. Those values, of which some even have their sign reversed, hang on the gap, and on giving electrons and holes the same relaxation time. r²SCAN usually makes a gap too narrow. HSE06 gives these bands a gap of 2.36 eV.", "The bands have a gap of 0.94 eV, against a gap of 0.94 eV without spin–orbit coupling.", "Within 0.3 eV of their top, the valence bands have maxima at X (3 valleys, shared by 2 bands), at a point near k = (0.99, 0.35, 0.01) (one valley, in one spin–orbit branch, 0.12 eV lower), at a point near k = (0.79, 0.71, 0) (12 valleys, in one spin–orbit branch, 0.14 eV lower), at X (3 valleys, in one spin–orbit branch, 0.17 eV lower) and further off at other points. Here k is in the reciprocal axes of the conventional cell. Valleys with a barrier of under 15 meV between them count as one. Where the coupling parts the spins, a valley that is named for a point may lie beside it.", "The undoped values hang on the gap, and the coefficient above all on the assumption that electrons and holes have the same relaxation time. At 600 K they hold only for a perfect crystal, since a real one's defects can outnumber so few carriers. At 600 K the coefficient can be tens of μV/K off, since the sums count no state over 18 kT from the Fermi level. At 300 K the gap is too wide for the sums to give them.", "The highest power factor is sought among the dopings of 10¹⁷ to 10²¹ per cm³ that give the coefficient the carriers' own sign, and leave the Fermi level within 0.5 eV of the gap. At 300, 600 and 900 K it is still rising at one of those limits."]}, "run_times": {"this_property": ["r²SCAN+SOC single point with band energies, 3 runs (14 atoms, 5×5×5 k-mesh): from 8 s (bands at 16 k-points) to 21 s (bands at 44 k-points) on 16 vCPUs (AMD EPYC), summing to 37 s.", "BoltzTraP2, band interpolation and Boltzmann transport (14 atoms, 28 bands, 56 irreducible k-points): 14 s on 4 vCPUs (AMD EPYC).", "BoltzTraP2, band interpolation and search for valleys (14 atoms, 28 bands, 56 irreducible k-points): 4 s on 4 vCPUs (AMD EPYC).", "Together these used 11 vCPU-minutes."]}}